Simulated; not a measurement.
{"formula": "TaVRh", "space_group": "P4mm", "property": "orbital make-up of the electronic states", "method": {"name": "r²SCAN, with Löwdin's projections of the states", "program": "our DFT code", "known_error": "In our tests on 61 crystals, our DFT code and VASP agreed within 0.05 eV on a centre and 1 point on a share nine times in ten, but another choice of orbitals often changes a share by 10 to 60% of itself, and typically moves a centre by 0.1 eV, or by 0.3 for an early metal's d and 0.7 for a metal's p."}, "notes": ["Our DFT code projects the states on free atoms' orbitals, made orthogonal by Löwdin's method, and our own script averages over energy, so counts and shares are approximate.", "A shell's centre is the mean energy of the middle 80% of its filled states, over all its element's atoms, and its marks are the means around their 10% and 90% points. Its count includes its share of the bonds, so a formally empty shell has one too.", "Energies are from the Fermi level, and states are counted down to −12 eV, or −17 for Ta 5d and V 3d. A shell may have gaps between its marks, so its centre is a mean and needn't be a level. Weight in a distant band can pull a mark far out, and the centre too.", "Densities of states are of both spins, and are converged to about 5%, except beside narrow peaks and in dips. Those at the Fermi level are averaged over about 0.1 eV, so beside a steep edge they take in its tail.", "The rest of the states lies in shells that aren't named, such as most elements' outer s, or in no orbital, as between the atoms. Most metals' empty p shells aren't projected on, so their neighbours' counts and shares take in part of that weight.", "These states are calculated without spin–orbit coupling, which would split Ta 5d."], "structure": {"cell": {"a": 2.946, "c": 10.306}, "sites": [["Ta", "1a", 0, 0, 0], ["Ta", "1a", 0, 0, 0.3562], ["V", "1a", 0, 0, 0.6636], ["V", "1b", 0.5, 0.5, 0.5207], ["Rh", "1b", 0.5, 0.5, 0.1886], ["Rh", "1b", 0.5, 0.5, 0.8121]], "relaxed_in": "r²SCAN", "starting_structure": "a calculated one from the Alexandria database"}, "values": {"filled_shells": {"Ta 5d": {"electrons_per_atom": 3.9, "centre_eV": -2.58, "lower_mark_eV": -5.0, "upper_mark_eV": -0.5}, "V 3d": {"electrons_per_atom": 3.9, "centre_eV": -1.81, "lower_mark_eV": -4.0, "upper_mark_eV": -0.4}, "Rh 4d": {"electrons_per_atom": 8.2, "centre_eV": -3.4, "lower_mark_eV": -5.0, "upper_mark_eV": -1.4}}, "states_at_the_fermi_level_per_eV_per_atom": 0.62, "mean_states_per_eV_per_atom_in_ranges_from_the_fermi_level": {"−1.5 to 0 eV": 1.04, "−0.3 to 0 eV": 0.7, "0 to 0.3 eV": 0.71, "0 to 1.5 eV": 0.92}, "shares_at_the_fermi_level_percent": {"V 3d": 43, "Ta 5d": 30, "Rh 4d": 16, "the rest": 11}, "states_at_the_fermi_level_per_eV_per_atom_of_its_element": {"Ta 5d": 0.56, "V 3d": 0.79, "Rh 4d": 0.29}}, "ground_state": {"method": "r²SCAN", "program": "our DFT code", "energy_above_hull_meV_per_atom": 67, "magnetic_order": "none"}, "notes_on_the_results": {"notes": ["Within 1.5 eV of the Fermi level the density of states, per eV and atom and averaged over about 0.1 eV, is highest (1.52) at −1.20 eV. It stays above half of that from −1.68 to −0.23 eV. Within 1.5 eV of the Fermi level it is lowest (0.62) at the Fermi level."]}, "run_times": {"this_property": ["Our DFT code, r²SCAN single point with density of states (6 atoms, 576 k-points, 3,388-point k-mesh for the density of states): 52 s on 4 vCPUs (AMD EPYC)."]}}